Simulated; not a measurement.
{"material": "amorphous SiO₂/largely crystalline HfO₂ with an oxide layer of 75% Ta and 25% Pr", "family": "dipole layers between amorphous silica and largely crystalline hafnia", "design": {"dopant": "Pr", "codopant": "Ta", "share": 75}, "added_cations_1e14_per_cm2": {"Pr": 1.81, "Ta": 5.44}, "method": "Learned potentials made this structure. NEP89 quenched the two films, and PET-MAD relaxed them, and then, with every mass set to 25 u, melted the middle of the stack at 5000 K, held it at 3200 K for 4.5 ps, cooled it to 1400 K in 9 ps and then to 100 K, and relaxed it. r²SCAN in our DFT code at 500 eV (PAW, Γ point, dipole correction) then relaxed it for up to 12 steps, towards 0.12 eV/Å. Atoms tagged 0 stayed where the potentials put them, and those tagged 2 moved as one body. The undoped stacks' and crystalline oxides' values were calculated beforehand in our DFT code, with the same PAW files. A threshold shift is the vacuum step of a blank, which is the same stack with a layer of HfO₂, less this stack's. The learned potential is poor for open 4f shells, so it melted La in place of Pr, and only the DFT relaxation tells the two apart. There Pr is trivalent, with its 4f electrons held in the core, so their levels are left out of the gap.", "check_against_measurements": "This method missed its check: for six elements, differences between mean shifts were 0.32 V off, where 0.25 was allowed and predicting no change gives 0.44. That supports a large change's direction, and not its size. The other quantities are unchecked. No measured shift was compared for Pr.", "limits": "There is no silicon channel, gate metal or fixed charge, and the layer was put at the interface by hand. The potentials have no explicit long-range electrostatics. PET-MAD's energies favour large dipoles more than r²SCAN's do, so it probably exaggerates differences between layers. The slab's free faces can set its gap. The melt's height is fixed by an assumed volume for each oxide, which the added thickness mostly repeats.", "note": "This is one small glass. Its step scatters from glass to glass by 0.6 to 1.2 V, depending on the layer, so only the mean of many is a prediction. A state's shares are as our DFT code divides it among the atoms, and another division would give other shares.", "caution": "Some of these results are doubtful; see the notes after them.", "zero_of_the_shifts": "The blank only adds HfO₂ to HfO₂, which should shift nothing, yet its vacuum step lies 0.26 ± 0.05 V from that of the stack with no layer, for an unknown cause. So the zero of these shifts is unsure by about that much, and those from the blank were mostly more negative than the measured ones. This layer's mean shift is negative from the blank and positive from the stack with no layer, so the calculation doesn't show which way it moves a threshold.", "threshold_shift_of_all_cells_V": {"mean": -0.26, "standard_error": 0.074, "cells": 127, "mean_from_the_stack_with_no_layer": 0.009}, "r2SCAN": {"vacuum_step_hafnia_less_silica_eV": -0.977, "slab_gap_eV": 3.87, "highest_filled_state_shares": {"O": 0.95, "Si": 0.0, "Hf": 0.04, "Ta": 0.0, "Pr": 0.0}, "lowest_empty_state_shares": {"O": 0.35, "Si": 0.0, "Hf": 0.05, "Ta": 0.58, "Pr": 0.01}, "threshold_shift_V": -0.393, "largest_force_left_eV_per_angstrom": 0.065, "dopants": {"Pr": {"effective_coordination_number": 6.78, "oxygen_bond_angstrom": 2.454, "share_of_its_oxygens_on_Si": 0.08, "share_of_its_oxygens_on_Hf": 0.69}, "Ta": {"effective_coordination_number": 5.15, "oxygen_bond_angstrom": 1.933, "share_of_its_oxygens_on_Si": 0.19, "share_of_its_oxygens_on_Hf": 0.52}}, "Si_O_Si_bridges": 45, "oxygens_on_one_Si": 6, "O_O_bonds": 0}, "structure_from_the_learned_potentials": {"cell_angstrom": [10.5, 10.5, 30.0], "elements": "O O Si O O O O Si Si O O Si O O O Si O O Si Si Si O O Si O O O Si O O Si Si O O O O O Si Si O O O Si Si O O Si O O Si O O O O O O O O O Si O Si Si O O O O Si Si O O Si Hf O O O Hf Hf O O O Hf O Hf O Hf Hf O O Hf Hf O O O O Hf O O O O Hf Hf O Hf Hf O O O O O O O O O Hf Hf Hf Hf O O O O O Hf O O Hf O O O O Hf O O O Hf Hf O O O Hf O O O O Ta O O Pr Ta O O O O O O Ta O O O Ta O O Ta O O O Pr O Ta", "tags": "10001011101011000110110111110011001110110101000100010101111001010000100011221212111121222222212221121212211211221112122212211111111212221122122111111111111111111111111111", "positions_angstrom": [[5.688, 5.58, 17.557], [0.514, 7.755, 8.208], [7.578, 5.099, 6.247], [5.448, 2.96, 7.601], [9.826, 0.426, 11.845], [6.96, 9.418, 6.03], [1.626, 9.862, 12.46], [9.982, 6.739, 11.631], [2.851, 0.431, 9.756], [1.35, 4.02, 5.662], [3.882, 9.22, 13.471], [0.034, 3.964, 6.647], [1.573, 1.137, 10.549], [7.587, 10.075, 12.894], [3.249, 5.728, 5.893], [6.077, 6.374, 8.501], [7.47, 6.648, 5.673], [9.907, 6.29, 10.048], [0.896, 0.718, 11.984], [3.808, 7.034, 6.657], [6.089, 2.778, 10.909], [1.02, 1.812, 13.217], [5.039, 7.69, 5.828], [7.62, 6.024, 13.616], [7.828, 7.028, 14.895], [7.374, 2.182, 10.059], [5.85, 1.578, 12.004], [5.549, 5.613, 11.524], [6.71, 7.757, 7.934], [0.316, 5.029, 7.838], [7.866, 0.746, 9.411], [6.727, 0.93, 13.236], [4.504, 6.445, 8.031], [2.979, 3.756, 7.734], [7.788, 2.063, 13.71], [3.753, 10.333, 10.966], [8.968, 5.958, 12.656], [4.164, 3.02, 8.558], [3.128, 9.322, 12.078], [10.115, 6.197, 16.15], [4.05, 3.232, 5.41], [2.003, 6.039, 9.631], [5.555, 2.891, 5.995], [7.781, 3.152, 14.925], [9.461, 0.794, 8.841], [3.743, 1.508, 8.966], [9.966, 0.881, 7.311], [7.906, 9.968, 10.39], [0.534, 10.145, 6.999], [2.902, 4.169, 6.142], [2.411, 9.718, 8.738], [6.048, 6.238, 10.104], [6.595, 4.036, 5.482], [6.302, 4.165, 11.729], [0.008, 2.388, 7.035], [4.238, 6.957, 15.685], [6.292, 6.44, 12.736], [3.877, 5.616, 11.6], [2.996, 7.956, 11.235], [0.559, 6.25, 8.849], [9.084, 4.483, 6.081], [8.72, 9.741, 11.765], [1.488, 8.949, 7.652], [4.843, 3.395, 9.996], [8.576, 0.774, 6.501], [6.12, 1.372, 5.82], [6.996, 5.216, 7.782], [7.029, 0.372, 6.756], [2.495, 6.44, 11.146], [2.605, 8.134, 6.767], [6.599, 0.377, 8.38], [6.583, 7.89, 6.309], [5.164, 7.478, 17.332], [8.305, 5.607, 20.656], [6.618, 5.462, 24.582], [1.7, 0.214, 22.776], [4.422, 3.604, 20.468], [2.81, 8.961, 23.058], [5.632, 5.315, 20.613], [9.476, 3.712, 22.577], [2.079, 2.736, 16.038], [2.009, 8.906, 18.945], [5.692, 9.107, 20.649], [9.854, 3.699, 20.403], [4.176, 1.964, 24.546], [3.231, 8.606, 15.272], [0.224, 0.21, 24.163], [4.23, 0.215, 22.582], [9.425, 1.964, 24.537], [2.813, 1.964, 23.067], [8.06, 5.461, 23.054], [9.423, 5.466, 24.533], [6.62, 8.957, 24.582], [3.148, 1.98, 20.909], [1.367, 1.962, 24.59], [5.475, 0.208, 24.167], [4.227, 3.711, 22.583], [6.072, 0.253, 18.605], [6.652, 2.761, 16.034], [6.946, 3.709, 22.775], [4.674, 7.249, 20.578], [5.474, 7.209, 24.16], [9.369, 3.239, 15.338], [5.474, 3.71, 24.168], [8.062, 1.961, 23.06], [0.38, 5.455, 20.711], [3.718, 7.468, 18.784], [1.697, 3.712, 22.777], [6.36, 7.2, 19.297], [3.167, 8.875, 20.907], [9.474, 7.21, 22.571], [6.946, 0.21, 22.773], [0.519, 8.998, 20.635], [4.441, 1.683, 16.951], [7.134, 1.906, 19.403], [0.222, 3.712, 24.166], [7.25, 9.055, 19.267], [2.81, 5.463, 23.06], [1.366, 5.464, 24.584], [9.478, 0.215, 22.575], [5.898, 3.494, 18.879], [4.224, 7.209, 22.576], [6.619, 1.958, 24.586], [4.399, 0.206, 20.496], [8.37, 1.876, 20.981], [0.384, 1.923, 20.423], [9.925, 0.2, 20.524], [5.661, 1.859, 20.74], [3.318, 3.836, 18.781], [9.699, 8.849, 16.217], [8.578, 0.326, 18.932], [0.222, 7.211, 24.158], [8.412, 8.991, 20.937], [1.693, 7.212, 22.766], [4.177, 8.96, 24.533], [8.06, 8.96, 23.052], [1.858, 5.362, 19.16], [4.828, 9.462, 16.408], [6.944, 7.211, 22.765], [1.368, 8.958, 24.582], [9.905, 7.285, 20.387], [9.426, 8.962, 24.528], [4.175, 5.464, 24.538], [1.125, 4.453, 14.352], [0.106, 1.083, 16.069], [5.824, 0.598, 16.417], [8.163, 5.801, 17.735], [1.764, 7.413, 14.552], [1.91, 1.913, 18.359], [7.008, 5.168, 19.14], [1.065, 6.393, 12.005], [0.592, 3.884, 18.757], [8.313, 3.581, 19.069], [3.117, 5.492, 20.841], [0.46, 10.404, 18.521], [2.194, 8.936, 16.931], [8.576, 7.287, 16.662], [0.952, 7.139, 18.936], [5.772, 0.626, 14.509], [7.342, 4.599, 14.333], [9.559, 10.455, 17.086], [7.006, 8.372, 17.17], [8.99, 8.032, 18.661], [0.646, 2.642, 14.888], [3.196, 0.075, 18.948], [7.824, 0.471, 16.525], [9.474, 8.302, 11.804], [4.475, 3.94, 16.587], [2.297, 5.487, 16.999], [1.283, 5.924, 15.505]]}, "structure_after_r2SCAN": {"cell_angstrom": [10.5, 10.5, 30.0], "elements": "O O Si O O O O Si Si O O Si O O O Si O O Si Si Si O O Si O O O Si O O Si Si O O O O O Si Si O O O Si Si O O Si O O Si O O O O O O O O O Si O Si Si O O O O Si Si O O Si Hf O O O Hf Hf O O O Hf O Hf O Hf Hf O O Hf Hf O O O O Hf O O O O Hf Hf O Hf Hf O O O O O O O O O Hf Hf Hf Hf O O O O O Hf O O Hf O O O O Hf O O O Hf Hf O O O Hf O O O O Ta O O Pr Ta O O O O O O Ta O O O Ta O O Ta O O O Pr O Ta", "tags": "10001011101011000110110111110011001110110101000100010101111001010000100011221212111121222222212221121212211211221112122212211111111212221122122111111111111111111111111111", "positions_angstrom": [[6.171, 5.39, 17.357], [0.514, 7.755, 8.208], [7.578, 5.099, 6.247], [5.448, 2.96, 7.601], [9.938, 0.322, 11.856], [6.96, 9.418, 6.03], [1.807, 9.836, 12.452], [10.012, 6.695, 11.586], [2.879, 0.416, 9.726], [1.35, 4.02, 5.662], [4.228, 9.265, 13.254], [0.034, 3.964, 6.647], [1.6, 1.091, 10.506], [7.658, 10.032, 12.853], [3.249, 5.728, 5.893], [6.077, 6.374, 8.501], [7.47, 6.648, 5.673], [9.905, 6.257, 10.013], [1.002, 0.638, 11.951], [3.808, 7.034, 6.657], [6.114, 2.774, 10.882], [1.192, 1.799, 13.091], [5.039, 7.69, 5.828], [7.721, 5.964, 13.554], [8.084, 6.962, 14.789], [7.402, 2.197, 10.025], [5.895, 1.556, 11.954], [5.582, 5.612, 11.523], [6.71, 7.757, 7.934], [0.316, 5.029, 7.838], [7.874, 0.747, 9.403], [6.843, 0.921, 13.137], [4.504, 6.445, 8.031], [2.979, 3.756, 7.734], [7.952, 2.057, 13.493], [3.852, 10.324, 10.861], [9.012, 5.848, 12.545], [4.164, 3.02, 8.558], [3.288, 9.307, 11.983], [10.674, 6.319, 15.822], [4.05, 3.232, 5.41], [2.013, 6.042, 9.611], [5.555, 2.891, 5.995], [8.061, 3.099, 14.743], [9.461, 0.794, 8.841], [3.743, 1.508, 8.966], [9.966, 0.881, 7.311], [7.954, 9.968, 10.373], [0.534, 10.145, 6.999], [2.902, 4.169, 6.142], [2.411, 9.718, 8.738], [6.068, 6.234, 10.099], [6.595, 4.036, 5.482], [6.312, 4.151, 11.717], [0.008, 2.388, 7.035], [4.86, 6.844, 15.414], [6.365, 6.412, 12.729], [3.91, 5.613, 11.596], [3.07, 7.947, 11.152], [0.559, 6.25, 8.849], [9.084, 4.483, 6.081], [8.784, 9.695, 11.733], [1.488, 8.949, 7.652], [4.857, 3.39, 9.986], [8.576, 0.774, 6.501], [6.12, 1.372, 5.82], [6.996, 5.216, 7.782], [7.029, 0.372, 6.756], [2.534, 6.443, 11.121], [2.605, 8.134, 6.767], [6.599, 0.377, 8.38], [6.583, 7.89, 6.309], [5.778, 7.309, 17.066], [8.945, 5.446, 20.315], [7.285, 5.283, 24.286], [2.366, 0.035, 22.48], [5.019, 3.426, 20.174], [3.477, 8.782, 22.762], [6.255, 5.124, 20.342], [10.143, 3.533, 22.282], [2.566, 2.692, 15.725], [2.568, 8.722, 18.649], [6.292, 8.916, 20.413], [10.453, 3.521, 20.089], [4.842, 1.785, 24.251], [3.832, 8.497, 15.048], [0.89, 0.031, 23.868], [4.896, 0.036, 22.286], [10.091, 1.784, 24.242], [3.48, 1.784, 22.771], [8.727, 5.282, 22.759], [10.09, 5.287, 24.238], [7.286, 8.778, 24.287], [3.776, 1.8, 20.61], [2.034, 1.783, 24.295], [6.141, 0.029, 23.872], [4.893, 3.532, 22.287], [6.555, 0.107, 18.449], [7.021, 2.629, 15.902], [7.612, 3.53, 22.48], [5.263, 7.06, 20.28], [6.14, 7.03, 23.865], [9.659, 3.241, 15.058], [6.141, 3.531, 23.872], [8.728, 1.782, 22.764], [1.012, 5.254, 20.442], [4.308, 7.332, 18.476], [2.363, 3.533, 22.481], [6.959, 7.014, 19.038], [3.786, 8.687, 20.618], [10.14, 7.031, 22.275], [7.613, 0.031, 22.477], [1.14, 8.818, 20.325], [4.828, 1.571, 16.887], [7.714, 1.75, 19.167], [0.888, 3.532, 23.87], [7.811, 8.88, 19.061], [3.477, 5.284, 22.765], [2.032, 5.285, 24.289], [10.144, 0.036, 22.28], [6.473, 3.306, 18.621], [4.891, 7.03, 22.281], [7.285, 1.779, 24.291], [4.989, 0.035, 20.185], [9.022, 1.732, 20.687], [1.005, 1.745, 20.072], [10.553, 0.021, 20.226], [6.283, 1.7, 20.517], [3.871, 3.667, 18.49], [10.086, 8.89, 15.869], [9.109, 0.13, 18.706], [0.888, 7.032, 23.862], [9.059, 8.794, 20.656], [2.36, 7.033, 22.47], [4.843, 8.78, 24.237], [8.727, 8.781, 22.757], [2.438, 5.175, 18.874], [5.32, 9.341, 16.263], [7.611, 7.032, 22.47], [2.034, 8.779, 24.287], [10.518, 7.084, 20.101], [10.092, 8.783, 24.232], [4.841, 5.285, 24.242], [1.493, 4.458, 14.136], [0.521, 1.211, 16.018], [6.233, 0.526, 16.325], [8.659, 5.656, 17.371], [2.486, 7.25, 14.161], [2.455, 1.731, 17.99], [7.576, 4.98, 18.836], [1.095, 6.412, 11.961], [1.149, 3.73, 18.43], [8.891, 3.413, 18.764], [3.744, 5.329, 20.54], [0.991, 10.218, 18.208], [2.642, 8.678, 16.607], [9.097, 7.225, 16.441], [1.526, 6.943, 18.648], [5.945, 0.643, 14.439], [7.446, 4.536, 14.275], [10.01, 10.41, 16.863], [7.546, 8.346, 16.994], [9.57, 7.845, 18.368], [0.996, 2.684, 14.728], [3.709, -0.112, 18.688], [8.241, 0.465, 16.382], [9.492, 8.242, 11.765], [4.919, 3.818, 16.319], [2.859, 5.37, 16.699], [1.848, 5.925, 15.239]]}, "notes_on_the_results": {"known_limit": "Where our DFT code holds a lanthanide's 4f shell in the core, it uses pslibrary's PAW files with an added f projector. That projector was set by agreement with VASP, so a repeat in VASP isn't wholly independent. "}, "run_times": ["melt and quench of 2 cells with the learned potential PET-MAD, 64 runs (170 atoms): 3,091 to 5,997 s each on 4 vCPUs (AMD EPYC, Intel Xeon).", "r²SCAN relaxation in our DFT code, 128 runs (170 atoms): 136 to 836 s each on 16 vCPUs (AMD EPYC, Intel Xeon).", "HSE06 single point in our DFT code, 4 runs (170 atoms): 491 to 578 s each on 16 vCPUs (AMD EPYC)."]}